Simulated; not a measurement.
{"material": "amorphous Be₀.₉Ti₀.₁O₀.₉₄N₀.₁ on GaN", "family": "amorphous insulators on GaN and silicon carbide", "design": {"channel": "GaN", "host": "Be", "guest": "Ti", "share": 0.1, "nitrogen": 0.1}, "what": "one periodic stack of amorphous Be₀.₉Ti₀.₁O₀.₉₄N₀.₁ and GaN(0001), with two interfaces", "formula": "Be63Ga120Ti7H18N128O74", "method": "Quenched from the melt with the learned potential PET-MAD, and partly relaxed in r²SCAN with the channel's inner planes held. The barriers use this stack's line-up, HSE06 edges for the channel, and dielectric-dependent PBE0 edges for the vibrating glass. The channel is two mirrored halves, whose backs are capped with hydrogen and face each other across a gap.", "check_against_measurements": {"summary": "Barriers for holes were compared with 18 photoemission values from three groups, mostly of simple oxides on GaN. A change of insulator within one group's values was 0.63 eV off, against 1.03 eV for predicting no change, but among the metal oxides alone it was hardly better than predicting no change. Barriers for electrons failed the same check (1.6 eV off, no better than no change), and oxynitrides, the interface's own dipole and the other properties are unchecked.", "properties": {"barrier for holes": {"bar": "missed, with an error in a change of 0.63 eV, where 0.5 was allowed and predicting no change gives 1.03", "least_change_taken_as_resolved": "0.65 eV"}}, "failed": {"barrier for electrons": "an error in a change of 1.63 eV, against a bar of 0.50 and 1.60 for predicting no change"}}, "known_limit": "Against 12 measured cases on GaN and SiC, ten of this method's conduction edges were within about 0.8 eV, as often high as low. MgO's was about 3 eV too low, and that of an oxide of Al and Ti 1.5 eV too high. So a change in the barrier for electrons between insulators was no better than predicting none.", "caveats": ["By our own rule, a cell is partly crystallised if its cations' strongest Bragg peak is over half a perfect crystal's. Glassy ones have 0.15 to 0.4 of it, and some lie between.", "The hybrid's gaps of these glasses can miss those of real films by about 2 eV either way. Silica's is 9.9 eV against a measured 8.9 (Afanas'ev and Stesmans, 2000), and MgO's barriers on GaN are 2.3 eV for holes and 0.1 for electrons, against a measured 1.2 and 2.8 (Supardan and colleagues, 2019)."], "quench_ps": 15.0, "partly_crystallised": false, "strongest_bragg_peak_of_the_cations": 0.15, "barriers_ev": {"electrons": 1.633, "holes": 1.328}, "r2scan_gap_at_one_k_point_ev": 2.149, "largest_force_left_ev_angstrom": 0.038, "structure_from_learned_potential": {"lattice_angstrom": [[9.567, 5.524, 0.0], [-9.567, 5.524, 0.0], [0.0, 0.0, 44.176]], "sites_fractional": [["Ga", 0.0014, 0.4967, 0.6391], ["Ga", 0.1715, 0.8298, 0.6341], ["Ga", 0.0001, 0.0025, 0.6355], ["Ga", 0.1733, 0.3323, 0.6349], ["Ga", 0.3331, 0.6584, 0.6341], ["Ga", 0.3309, 0.1638, 0.6306], ["Ga", 0.5048, 0.4999, 0.6331], ["Ga", 0.6624, 0.83, 0.6346], ["Ga", 0.5012, 0.0022, 0.6301], ["Ga", 0.6647, 0.3305, 0.6371], ["Ga", 0.8346, 0.6678, 0.6364], ["Ga", 0.83, 0.1618, 0.6362], ["N", 0.1652, 0.6583, 0.6207], ["N", 0.331, 0.9963, 0.6182], ["N", 0.1642, 0.1645, 0.6188], ["N", 0.3368, 0.4963, 0.6189], ["N", 0.497, 0.8312, 0.6199], ["N", 0.5016, 0.3314, 0.62], ["N", 0.6695, 0.667, 0.6197], ["N", 0.8308, 0.9953, 0.6207], ["N", 0.6711, 0.1716, 0.6195], ["N", 0.8351, 0.4986, 0.6233], ["N", 0.0035, 0.8345, 0.6223], ["N", 0.0018, 0.331, 0.6232], ["Ga", 0.166, 0.6647, 0.5766], ["Ga", 0.3323, 0.9989, 0.5749], ["Ga", 0.1656, 0.1664, 0.5755], ["Ga", 0.3337, 0.4993, 0.5756], ["Ga", 0.4996, 0.8322, 0.5758], ["Ga", 0.5012, 0.3337, 0.5759], ["Ga", 0.6674, 0.667, 0.5761], ["Ga", 0.8331, 0.9995, 0.5766], ["Ga", 0.6684, 0.1687, 0.5759], ["Ga", 0.8339, 0.4998, 0.5778], ["Ga", 0.0003, 0.8338, 0.5771], ["Ga", 0.0003, 0.3335, 0.5776], ["N", 0.0, 0.5, 0.5618], ["N", 0.1667, 0.8333, 0.5618], ["N", 0.0, 0.0, 0.5618], ["N", 0.1667, 0.3333, 0.5618], ["N", 0.3333, 0.6667, 0.5618], ["N", 0.3333, 0.1667, 0.5618], ["N", 0.5, 0.5, 0.5618], ["N", 0.6667, 0.8333, 0.5618], ["N", 0.5, 0.0, 0.5618], ["N", 0.6667, 0.3333, 0.5618], ["N", 0.8333, 0.6667, 0.5618], ["N", 0.8333, 0.1667, 0.5618], ["Ga", 0.0, 0.5, 0.5175], ["Ga", 0.1667, 0.8333, 0.5175], ["Ga", 0.0, 0.0, 0.5175], ["Ga", 0.1667, 0.3333, 0.5175], ["Ga", 0.3333, 0.6667, 0.5175], ["Ga", 0.3333, 0.1667, 0.5175], ["Ga", 0.5, 0.5, 0.5175], ["Ga", 0.6667, 0.8333, 0.5175], ["Ga", 0.5, 0.0, 0.5175], ["Ga", 0.6667, 0.3333, 0.5175], ["Ga", 0.8333, 0.6667, 0.5175], ["Ga", 0.8333, 0.1667, 0.5175], ["N", 0.1667, 0.6667, 0.5031], ["N", 0.3333, 1.0, 0.5031], ["N", 0.1667, 0.1667, 0.5031], ["N", 0.3333, 0.5, 0.5031], ["N", 0.5, 0.8333, 0.5031], ["N", 0.5, 0.3333, 0.5031], ["N", 0.6667, 0.6667, 0.5031], ["N", 0.8333, 1.0, 0.5031], ["N", 0.6667, 0.1667, 0.5031], ["N", 0.8333, 0.5, 0.5031], ["N", 0.0, 0.8333, 0.5031], ["N", 1.0, 0.3333, 0.5031], ["Ga", 0.1667, 0.6667, 0.4588], ["Ga", 0.3333, 1.0, 0.4588], ["Ga", 0.1667, 0.1667, 0.4588], ["Ga", 0.3333, 0.5, 0.4588], ["Ga", 0.5, 0.8333, 0.4588], ["Ga", 0.5, 0.3333, 0.4588], ["Ga", 0.6667, 0.6667, 0.4588], ["Ga", 0.8333, 1.0, 0.4588], ["Ga", 0.6667, 0.1667, 0.4588], ["Ga", 0.8333, 0.5, 0.4588], ["Ga", 0.0, 0.8333, 0.4588], ["Ga", 1.0, 0.3333, 0.4588], ["N", 0.0, 0.5, 0.4443], ["N", 0.1667, 0.8333, 0.4443], ["N", 0.0, 0.0, 0.4443], ["N", 0.1667, 0.3333, 0.4443], ["N", 0.3333, 0.6667, 0.4443], ["N", 0.3333, 0.1667, 0.4443], ["N", 0.5, 0.5, 0.4443], ["N", 0.6667, 0.8333, 0.4443], ["N", 0.5, 0.0, 0.4443], ["N", 0.6667, 0.3333, 0.4443], ["N", 0.8333, 0.6667, 0.4443], ["N", 0.8333, 0.1667, 0.4443], ["Ga", 0.0, 0.5, 0.4], ["Ga", 0.1667, 0.8333, 0.4], ["Ga", 0.0, 0.0, 0.4], ["Ga", 0.1667, 0.3333, 0.4], ["Ga", 0.3333, 0.6667, 0.4], ["Ga", 0.3333, 0.1667, 0.4], ["Ga", 0.5, 0.5, 0.4], ["Ga", 0.6667, 0.8333, 0.4], ["Ga", 0.5, 0.0, 0.4], ["Ga", 0.6667, 0.3333, 0.4], ["Ga", 0.8333, 0.6667, 0.4], ["Ga", 0.8333, 0.1667, 0.4], ["N", 0.1667, 0.6667, 0.3855], ["N", 0.3333, 1.0, 0.3855], ["N", 0.1667, 0.1667, 0.3855], ["N", 0.3333, 0.5, 0.3855], ["N", 0.5, 0.8333, 0.3855], ["N", 0.5, 0.3333, 0.3855], ["N", 0.6667, 0.6667, 0.3855], ["N", 0.8333, 1.0, 0.3855], ["N", 0.6667, 0.1667, 0.3855], ["N", 0.8333, 0.5, 0.3855], ["N", 0.0, 0.8333, 0.3855], ["N", 1.0, 0.3333, 0.3855], ["H", 0.3333, 1.0, 0.3624], ["H", 0.1667, 0.1667, 0.3624], ["H", 0.3333, 0.5, 0.3624], ["H", 0.5, 0.8333, 0.3624], ["H", 0.6667, 0.6667, 0.3624], ["H", 0.6667, 0.1667, 0.3624], ["H", 0.8333, 0.5, 0.3624], ["H", 0.0, 0.8333, 0.3624], ["H", 1.0, 0.3333, 0.3624], ["Ga", 0.9934, 0.4983, 0.0012], ["Ga", 0.1636, 0.8349, 0.0031], ["Ga", 0.9972, 0.0049, 0.0035], ["Ga", 0.1671, 0.3372, 0.9994], ["Ga", 0.3263, 0.6659, 0.0006], ["Ga", 0.3288, 0.1695, 0.9999], ["Ga", 0.5138, 0.5055, 0.9988], ["Ga", 0.6583, 0.8288, 0.0008], ["Ga", 0.4978, 0.9966, 0.0022], ["Ga", 0.6575, 0.3266, 0.9981], ["Ga", 0.8313, 0.6801, 0.996], ["Ga", 0.833, 0.1657, 0.9986], ["N", 0.1601, 0.664, 0.0157], ["N", 0.3329, 0.0037, 0.0144], ["N", 0.1668, 0.1733, 0.0157], ["N", 0.34, 0.503, 0.0124], ["N", 0.492, 0.8286, 0.0159], ["N", 0.4966, 0.3318, 0.0142], ["N", 0.6698, 0.6717, 0.0159], ["N", 0.8247, 0.9983, 0.0145], ["N", 0.6675, 0.1674, 0.0141], ["N", 0.8253, 0.5031, 0.0111], ["N", 0.9978, 0.8363, 0.0154], ["N", 0.9977, 0.3329, 0.0147], ["Ga", 0.1661, 0.6658, 0.0595], ["Ga", 0.3336, 0.0011, 0.0589], ["Ga", 0.1675, 0.1683, 0.0592], ["Ga", 0.3351, 0.5003, 0.0578], ["Ga", 0.4992, 0.8323, 0.0594], ["Ga", 0.4997, 0.3334, 0.0584], ["Ga", 0.6677, 0.6673, 0.059], ["Ga", 0.8314, 0.9999, 0.0588], ["Ga", 0.6679, 0.1677, 0.0584], ["Ga", 0.8315, 0.5011, 0.0573], ["Ga", 0.9985, 0.8325, 0.0591], ["Ga", 0.9997, 0.3327, 0.0586], ["N", 0.0, 0.5, 0.0733], ["N", 0.1667, 0.8333, 0.0733], ["N", 0.0, 0.0, 0.0733], ["N", 0.1667, 0.3333, 0.0733], ["N", 0.3333, 0.6667, 0.0733], ["N", 0.3333, 0.1667, 0.0733], ["N", 0.5, 0.5, 0.0733], ["N", 0.6667, 0.8333, 0.0733], ["N", 0.5, 0.0, 0.0733], ["N", 0.6667, 0.3333, 0.0733], ["N", 0.8333, 0.6667, 0.0733], ["N", 0.8333, 0.1667, 0.0733], ["Ga", 0.0, 0.5, 0.1176], ["Ga", 0.1667, 0.8333, 0.1176], ["Ga", 0.0, 0.0, 0.1176], ["Ga", 0.1667, 0.3333, 0.1176], ["Ga", 0.3333, 0.6667, 0.1176], ["Ga", 0.3333, 0.1667, 0.1176], ["Ga", 0.5, 0.5, 0.1176], ["Ga", 0.6667, 0.8333, 0.1176], ["Ga", 0.5, 0.0, 0.1176], ["Ga", 0.6667, 0.3333, 0.1176], ["Ga", 0.8333, 0.6667, 0.1176], ["Ga", 0.8333, 0.1667, 0.1176], ["N", 0.1667, 0.6667, 0.1321], ["N", 0.3333, 1.0, 0.1321], ["N", 0.1667, 0.1667, 0.1321], ["N", 0.3333, 0.5, 0.1321], ["N", 0.5, 0.8333, 0.1321], ["N", 0.5, 0.3333, 0.1321], ["N", 0.6667, 0.6667, 0.1321], ["N", 0.8333, 1.0, 0.1321], ["N", 0.6667, 0.1667, 0.1321], ["N", 0.8333, 0.5, 0.1321], ["N", 0.0, 0.8333, 0.1321], ["N", 1.0, 0.3333, 0.1321], ["Ga", 0.1667, 0.6667, 0.1764], ["Ga", 0.3333, 1.0, 0.1764], ["Ga", 0.1667, 0.1667, 0.1764], ["Ga", 0.3333, 0.5, 0.1764], ["Ga", 0.5, 0.8333, 0.1764], ["Ga", 0.5, 0.3333, 0.1764], ["Ga", 0.6667, 0.6667, 0.1764], ["Ga", 0.8333, 1.0, 0.1764], ["Ga", 0.6667, 0.1667, 0.1764], ["Ga", 0.8333, 0.5, 0.1764], ["Ga", 0.0, 0.8333, 0.1764], ["Ga", 1.0, 0.3333, 0.1764], ["N", 0.0, 0.5, 0.1909], ["N", 0.1667, 0.8333, 0.1909], ["N", 0.0, 0.0, 0.1909], ["N", 0.1667, 0.3333, 0.1909], ["N", 0.3333, 0.6667, 0.1909], ["N", 0.3333, 0.1667, 0.1909], ["N", 0.5, 0.5, 0.1909], ["N", 0.6667, 0.8333, 0.1909], ["N", 0.5, 0.0, 0.1909], ["N", 0.6667, 0.3333, 0.1909], ["N", 0.8333, 0.6667, 0.1909], ["N", 0.8333, 0.1667, 0.1909], ["Ga", 0.0, 0.5, 0.2352], ["Ga", 0.1667, 0.8333, 0.2352], ["Ga", 0.0, 0.0, 0.2352], ["Ga", 0.1667, 0.3333, 0.2352], ["Ga", 0.3333, 0.6667, 0.2352], ["Ga", 0.3333, 0.1667, 0.2352], ["Ga", 0.5, 0.5, 0.2352], ["Ga", 0.6667, 0.8333, 0.2352], ["Ga", 0.5, 0.0, 0.2352], ["Ga", 0.6667, 0.3333, 0.2352], ["Ga", 0.8333, 0.6667, 0.2352], ["Ga", 0.8333, 0.1667, 0.2352], ["N", 0.1667, 0.6667, 0.2497], ["N", 0.3333, 1.0, 0.2497], ["N", 0.1667, 0.1667, 0.2497], ["N", 0.3333, 0.5, 0.2497], ["N", 0.5, 0.8333, 0.2497], ["N", 0.5, 0.3333, 0.2497], ["N", 0.6667, 0.6667, 0.2497], ["N", 0.8333, 1.0, 0.2497], ["N", 0.6667, 0.1667, 0.2497], ["N", 0.8333, 0.5, 0.2497], ["N", 0.0, 0.8333, 0.2497], ["N", 1.0, 0.3333, 0.2497], ["H", 0.3333, 1.0, 0.2727], ["H", 0.1667, 0.1667, 0.2727], ["H", 0.3333, 0.5, 0.2727], ["H", 0.5, 0.8333, 0.2727], ["H", 0.6667, 0.6667, 0.2727], ["H", 0.6667, 0.1667, 0.2727], ["H", 0.8333, 0.5, 0.2727], ["H", 0.0, 0.8333, 0.2727], ["H", 1.0, 0.3333, 0.2727], ["Be", 0.5904, 0.1234, 0.9452], ["Be", 0.5303, 0.8483, 0.9461], ["O", 0.7116, 0.7087, 0.7217], ["O", 0.489, 0.2533, 0.8516], ["O", 0.8496, 0.7636, 0.9564], ["N", 0.0826, 0.6852, 0.9154], ["N", 0.4991, 0.316, 0.7269], ["Be", 0.4441, 0.6727, 0.8989], ["Be", 0.3957, 0.0729, 0.684], ["Be", 0.321, 0.5104, 0.785], ["O", 0.8046, 0.0005, 0.7987], ["O", 0.6759, 0.6784, 0.9082], ["Be", 0.8335, 0.6865, 0.7119], ["O", 0.8235, 0.2027, 0.8721], ["O", 0.2854, 0.6037, 0.7646], ["Be", 0.4763, 0.7578, 0.6888], ["Be", 0.4426, 0.4338, 0.7445], ["O", 0.1943, 0.1842, 0.7218], ["O", 0.3484, 0.9645, 0.8196], ["Be", 0.067, 0.6494, 0.8077], ["Be", 0.8709, 0.4889, 0.7441], ["Be", 0.2008, 0.3367, 0.7149], ["O", 0.2869, 0.6595, 0.9583], ["O", 0.0696, 0.5119, 0.8047], ["O", 0.6148, 0.784, 0.9603], ["Be", 0.2735, 0.5192, 0.9443], ["Be", 0.3182, 0.8977, 0.8531], ["O", 0.2992, 0.5249, 0.8203], ["O", 0.6273, 0.3248, 0.6788], ["O", 0.6067, 0.5256, 0.962], ["O", 0.4469, 0.6557, 0.8636], ["Be", 0.5003, 0.8255, 0.783], ["Be", 0.7481, 0.0991, 0.8016], ["Be", 0.9349, 0.7734, 0.8204], ["N", 0.4939, 0.8179, 0.8186], ["O", 0.6142, 0.8178, 0.7622], ["O", 0.1899, 0.7292, 0.7246], ["O", 0.0834, 0.3606, 0.8539], ["Be", 0.7605, 0.1844, 0.7406], ["O", 0.7578, 0.2022, 0.7759], ["Be", 0.2923, 0.8522, 0.7036], ["O", 0.8197, 0.0659, 0.7381], ["Be", 0.2898, 0.9053, 0.784], ["N", 0.7943, 0.1299, 0.6779], ["O", 0.9785, 0.3408, 0.9125], ["Be", 0.6793, 0.6852, 0.945], ["Be", 0.9669, 0.349, 0.8755], ["O", 0.16, 0.3753, 0.9583], ["O", 0.0424, 0.3119, 0.7132], ["O", 0.7148, 0.5332, 0.8621], ["Ti", 0.923, 0.1247, 0.7024], ["O", 0.6001, 0.2655, 0.9568], ["O", 0.5228, 0.5071, 0.6764], ["Be", 0.8442, 0.5119, 0.8512], ["Be", 0.0597, 0.8117, 0.9343], ["O", 0.9786, 0.9245, 0.8259], ["O", 0.3222, 0.3793, 0.87], ["Be", 0.4989, 0.4458, 0.7935], ["Be", 0.8277, 0.9119, 0.8252], ["O", 0.6363, 0.0929, 0.9139], ["O", 0.768, 0.496, 0.9212], ["O", 0.5016, 0.0343, 0.6709], ["Be", 0.7421, 0.587, 0.7793], ["Be", 0.6742, 0.5385, 0.8983], ["O", 0.2411, 0.7107, 0.8509], ["O", 0.5974, 0.556, 0.7666], ["N", 0.502, 0.3703, 0.9104], ["O", 0.6476, 0.1123, 0.8241], ["Be", 0.1925, 0.1692, 0.6848], ["Ti", 0.3345, 0.1549, 0.737], ["O", 0.9792, 0.6676, 0.8352], ["Be", 0.3947, 0.5042, 0.8465], ["O", 0.1288, 0.7582, 0.7814], ["O", 0.8058, 0.3463, 0.7242], ["Be", 0.4509, 0.2414, 0.8854], ["Be", 0.5711, 0.4139, 0.8476], ["Be", 0.0664, 0.6884, 0.7476], ["O", 0.9464, 0.495, 0.8753], ["Be", 0.4013, 0.2191, 0.9307], ["O", 0.7777, 0.3669, 0.8335], ["O", 0.0252, 0.0639, 0.6763], ["O", 0.1891, 0.8947, 0.87], ["O", 0.3524, 0.4654, 0.7214], ["Be", 0.0927, 0.0569, 0.8401], ["Ti", 0.7034, 0.3147, 0.7957], ["O", 0.1528, 0.8158, 0.9619], ["O", 0.4673, 0.9614, 0.8661], ["O", 0.8595, 0.1898, 0.9563], ["O", 0.0185, 0.5162, 0.682], ["Be", 0.6331, 0.698, 0.7505], ["Ti", 0.8204, 0.1318, 0.9128], ["Be", 0.5735, 0.7789, 0.8441], ["Be", 0.6685, 0.686, 0.6874], ["O", 0.2355, 0.3339, 0.6745], ["O", 0.358, 0.3976, 0.7765], ["Ti", 0.932, 0.5001, 0.9201], ["Be", 0.1646, 0.2855, 0.8648], ["O", 0.8108, 0.6855, 0.6767], ["O", 0.623, 0.7943, 0.6757], ["Ti", 0.0988, 0.6996, 0.8717], ["Be", 0.3617, 0.6861, 0.8357], ["Be", 0.1146, 0.6654, 0.6927], ["Be", 0.9168, 0.9204, 0.9404], ["O", 0.1955, 0.8052, 0.6745], ["Be", 0.7428, 0.8168, 0.8886], ["O", 0.368, 0.5361, 0.9181], ["Be", 0.9793, 0.4165, 0.7134], ["O", 0.0815, 0.1224, 0.8705], ["O", 0.5332, 0.3086, 0.7956], ["O", 0.9185, 0.6503, 0.7331], ["O", 0.4901, 0.819, 0.9123], ["O", 0.3501, 0.0089, 0.7166], ["O", 0.9823, 0.473, 0.9591], ["N", 0.844, 0.9737, 0.9094], ["O", 0.4079, 0.8826, 0.7645], ["O", 0.3537, 0.6243, 0.6745], ["O", 0.7894, 0.6825, 0.8066], ["Be", 0.3944, 0.4269, 0.9017], ["Be", 0.1444, 0.068, 0.947], ["Be", 0.5133, 0.9644, 0.8321], ["Be", 0.1262, 0.5362, 0.7716], ["O", 0.3096, 0.1357, 0.6722], ["Be", 0.6455, 0.2846, 0.7139], ["Be", 0.1852, 0.7093, 0.9464], ["O", 0.0228, 0.5091, 0.7465], ["Be", 0.3234, 0.7341, 0.7426], ["O", 0.2971, 0.1672, 0.958], ["Be", 0.7335, 0.219, 0.8488], ["Be", 0.3682, 0.4912, 0.6866], ["Be", 0.6925, 0.6505, 0.8368], ["Be", 0.5229, 0.9553, 0.8964], ["Be", 0.0053, 0.3382, 0.9485], ["Be", 0.1395, 0.461, 0.8276], ["O", 0.4321, 0.8313, 0.7124], ["Ti", 0.3742, 0.1478, 0.815], ["Be", 0.4732, 0.9703, 0.7331], ["O", 0.5223, 0.9794, 0.9614], ["O", 0.6114, 0.1125, 0.7232], ["O", 0.0116, 0.043, 0.9633], ["Be", 0.6159, 0.4116, 0.9399], ["N", 0.7247, 0.806, 0.8515], ["O", 0.7914, 0.477, 0.7755], ["O", 0.229, 0.1576, 0.8237], ["Be", 0.6389, 0.0828, 0.6894], ["Be", 0.5376, 0.3853, 0.6925], ["O", 0.5291, 0.5084, 0.8282], ["Be", 0.7574, 0.9563, 0.7648], ["O", 0.3147, 0.0667, 0.7738], ["Be", 0.001, 0.019, 0.8962], ["Be", 0.2122, 0.9931, 0.8973], ["N", 0.0788, 0.9556, 0.9185], ["O", 0.3598, 0.1097, 0.9045]]}, "structure_after_r2scan": {"lattice_angstrom": [[9.567, 5.524, 0.0], [-9.567, 5.524, 0.0], [0.0, 0.0, 44.176]], "sites_fractional": [["Ga", 0.0034, 0.4977, 0.6394], ["Ga", 0.1735, 0.8303, 0.6343], ["Ga", 0.002, 0.0034, 0.6357], ["Ga", 0.1753, 0.3333, 0.6351], ["Ga", 0.3347, 0.6591, 0.6344], ["Ga", 0.3326, 0.1644, 0.6309], ["Ga", 0.5064, 0.5003, 0.6334], ["Ga", 0.6644, 0.8305, 0.6347], ["Ga", 0.5031, 0.0031, 0.6304], ["Ga", 0.6668, 0.3315, 0.6373], ["Ga", 0.8366, 0.6686, 0.6364], ["Ga", 0.8322, 0.1626, 0.6364], ["N", 0.1669, 0.659, 0.6208], ["N", 0.333, 0.9973, 0.6183], ["N", 0.1662, 0.1653, 0.6189], ["N", 0.3387, 0.4971, 0.619], ["N", 0.4987, 0.8318, 0.6201], ["N", 0.5032, 0.332, 0.6201], ["N", 0.6711, 0.6674, 0.6198], ["N", 0.8328, 0.9961, 0.6209], ["N", 0.6728, 0.1722, 0.6196], ["N", 0.8369, 0.4994, 0.6234], ["N", 0.0057, 0.8356, 0.6224], ["N", 0.0039, 0.332, 0.6233], ["Ga", 0.1662, 0.6646, 0.5767], ["Ga", 0.3325, 0.999, 0.575], ["Ga", 0.1658, 0.1666, 0.5756], ["Ga", 0.3338, 0.4994, 0.5757], ["Ga", 0.4997, 0.8324, 0.576], ["Ga", 0.5014, 0.3338, 0.5761], ["Ga", 0.6676, 0.667, 0.5762], ["Ga", 0.8333, 0.9996, 0.5767], ["Ga", 0.6687, 0.169, 0.576], ["Ga", 0.8342, 0.4998, 0.5779], ["Ga", 0.0006, 0.834, 0.5772], ["Ga", 0.0006, 0.3338, 0.5778], ["N", 0.0, 0.5, 0.5618], ["N", 0.1667, 0.8333, 0.5618], ["N", 0.0, 0.0, 0.5618], ["N", 0.1667, 0.3333, 0.5618], ["N", 0.3333, 0.6667, 0.5618], ["N", 0.3333, 0.1667, 0.5618], ["N", 0.5, 0.5, 0.5618], ["N", 0.6667, 0.8333, 0.5618], ["N", 0.5, 0.0, 0.5618], ["N", 0.6667, 0.3333, 0.5618], ["N", 0.8333, 0.6667, 0.5618], ["N", 0.8333, 0.1667, 0.5618], ["Ga", 0.0, 0.5, 0.5175], ["Ga", 0.1667, 0.8333, 0.5175], ["Ga", 0.0, 0.0, 0.5175], ["Ga", 0.1667, 0.3333, 0.5175], ["Ga", 0.3333, 0.6667, 0.5175], ["Ga", 0.3333, 0.1667, 0.5175], ["Ga", 0.5, 0.5, 0.5175], ["Ga", 0.6667, 0.8333, 0.5175], ["Ga", 0.5, 0.0, 0.5175], ["Ga", 0.6667, 0.3333, 0.5175], ["Ga", 0.8333, 0.6667, 0.5175], ["Ga", 0.8333, 0.1667, 0.5175], ["N", 0.1667, 0.6667, 0.5031], ["N", 0.3333, 1.0, 0.5031], ["N", 0.1667, 0.1667, 0.5031], ["N", 0.3333, 0.5, 0.5031], ["N", 0.5, 0.8333, 0.5031], ["N", 0.5, 0.3333, 0.5031], ["N", 0.6667, 0.6667, 0.5031], ["N", 0.8333, 1.0, 0.5031], ["N", 0.6667, 0.1667, 0.5031], ["N", 0.8333, 0.5, 0.5031], ["N", 0.0, 0.8333, 0.5031], ["N", 1.0, 0.3333, 0.5031], ["Ga", 0.1667, 0.6667, 0.4588], ["Ga", 0.3333, 1.0, 0.4588], ["Ga", 0.1667, 0.1667, 0.4588], ["Ga", 0.3333, 0.5, 0.4588], ["Ga", 0.5, 0.8333, 0.4588], ["Ga", 0.5, 0.3333, 0.4588], ["Ga", 0.6667, 0.6667, 0.4588], ["Ga", 0.8333, 1.0, 0.4588], ["Ga", 0.6667, 0.1667, 0.4588], ["Ga", 0.8333, 0.5, 0.4588], ["Ga", 0.0, 0.8333, 0.4588], ["Ga", 1.0, 0.3333, 0.4588], ["N", 0.0, 0.5, 0.4443], ["N", 0.1667, 0.8333, 0.4443], ["N", 0.0, 0.0, 0.4443], ["N", 0.1667, 0.3333, 0.4443], ["N", 0.3333, 0.6667, 0.4443], ["N", 0.3333, 0.1667, 0.4443], ["N", 0.5, 0.5, 0.4443], ["N", 0.6667, 0.8333, 0.4443], ["N", 0.5, 0.0, 0.4443], ["N", 0.6667, 0.3333, 0.4443], ["N", 0.8333, 0.6667, 0.4443], ["N", 0.8333, 0.1667, 0.4443], ["Ga", 0.0, 0.5, 0.4], ["Ga", 0.1667, 0.8333, 0.4], ["Ga", 0.0, 0.0, 0.4], ["Ga", 0.1667, 0.3333, 0.4], ["Ga", 0.3333, 0.6667, 0.4], ["Ga", 0.3333, 0.1667, 0.4], ["Ga", 0.5, 0.5, 0.4], ["Ga", 0.6667, 0.8333, 0.4], ["Ga", 0.5, 0.0, 0.4], ["Ga", 0.6667, 0.3333, 0.4], ["Ga", 0.8333, 0.6667, 0.4], ["Ga", 0.8333, 0.1667, 0.4], ["N", 0.1667, 0.6667, 0.3855], ["N", 0.3333, 1.0, 0.3855], ["N", 0.1667, 0.1667, 0.3855], ["N", 0.3333, 0.5, 0.3855], ["N", 0.5, 0.8333, 0.3855], ["N", 0.5, 0.3333, 0.3855], ["N", 0.6667, 0.6667, 0.3855], ["N", 0.8333, 1.0, 0.3855], ["N", 0.6667, 0.1667, 0.3855], ["N", 0.8333, 0.5, 0.3855], ["N", 0.0, 0.8333, 0.3855], ["N", 1.0, 0.3333, 0.3855], ["H", 0.3333, 1.0, 0.3624], ["H", 0.1667, 0.1667, 0.3624], ["H", 0.3333, 0.5, 0.3624], ["H", 0.5, 0.8333, 0.3624], ["H", 0.6667, 0.6667, 0.3624], ["H", 0.6667, 0.1667, 0.3624], ["H", 0.8333, 0.5, 0.3624], ["H", 0.0, 0.8333, 0.3624], ["H", 1.0, 0.3333, 0.3624], ["Ga", 0.993, 0.4988, 0.0013], ["Ga", 0.164, 0.8352, 0.0029], ["Ga", 0.997, 0.0045, 0.0032], ["Ga", 0.1668, 0.3372, 0.9996], ["Ga", 0.327, 0.6659, 0.0009], ["Ga", 0.3287, 0.1696, 0.9998], ["Ga", 0.5136, 0.5049, 0.999], ["Ga", 0.6577, 0.8284, 0.0008], ["Ga", 0.4978, 0.9971, 0.0022], ["Ga", 0.6577, 0.3269, 0.9981], ["Ga", 0.83, 0.6808, 0.9964], ["Ga", 0.8331, 0.1661, 0.9987], ["N", 0.1605, 0.6645, 0.0156], ["N", 0.3329, 0.0041, 0.0144], ["N", 0.1666, 0.1731, 0.0156], ["N", 0.3398, 0.5028, 0.0126], ["N", 0.4922, 0.8294, 0.016], ["N", 0.4966, 0.3314, 0.0143], ["N", 0.6685, 0.6714, 0.0162], ["N", 0.8249, 0.9984, 0.0144], ["N", 0.6677, 0.1676, 0.0141], ["N", 0.825, 0.5036, 0.0113], ["N", 0.9985, 0.8365, 0.0153], ["N", 0.9977, 0.3333, 0.0148], ["Ga", 0.166, 0.666, 0.0594], ["Ga", 0.3336, 0.0013, 0.0588], ["Ga", 0.1675, 0.1683, 0.0592], ["Ga", 0.3351, 0.5003, 0.0578], ["Ga", 0.4992, 0.8324, 0.0594], ["Ga", 0.4996, 0.3332, 0.0583], ["Ga", 0.6675, 0.6673, 0.0591], ["Ga", 0.8313, 0.9998, 0.0587], ["Ga", 0.6679, 0.1677, 0.0584], ["Ga", 0.8312, 0.5012, 0.0572], ["Ga", 0.9986, 0.8326, 0.059], ["Ga", 0.9997, 0.3328, 0.0587], ["N", 0.0, 0.5, 0.0733], ["N", 0.1667, 0.8333, 0.0733], ["N", 0.0, 0.0, 0.0733], ["N", 0.1667, 0.3333, 0.0733], ["N", 0.3333, 0.6667, 0.0733], ["N", 0.3333, 0.1667, 0.0733], ["N", 0.5, 0.5, 0.0733], ["N", 0.6667, 0.8333, 0.0733], ["N", 0.5, 0.0, 0.0733], ["N", 0.6667, 0.3333, 0.0733], ["N", 0.8333, 0.6667, 0.0733], ["N", 0.8333, 0.1667, 0.0733], ["Ga", 0.0, 0.5, 0.1176], ["Ga", 0.1667, 0.8333, 0.1176], ["Ga", 0.0, 0.0, 0.1176], ["Ga", 0.1667, 0.3333, 0.1176], ["Ga", 0.3333, 0.6667, 0.1176], ["Ga", 0.3333, 0.1667, 0.1176], ["Ga", 0.5, 0.5, 0.1176], ["Ga", 0.6667, 0.8333, 0.1176], ["Ga", 0.5, 0.0, 0.1176], ["Ga", 0.6667, 0.3333, 0.1176], ["Ga", 0.8333, 0.6667, 0.1176], ["Ga", 0.8333, 0.1667, 0.1176], ["N", 0.1667, 0.6667, 0.1321], ["N", 0.3333, 1.0, 0.1321], ["N", 0.1667, 0.1667, 0.1321], ["N", 0.3333, 0.5, 0.1321], ["N", 0.5, 0.8333, 0.1321], ["N", 0.5, 0.3333, 0.1321], ["N", 0.6667, 0.6667, 0.1321], ["N", 0.8333, 1.0, 0.1321], ["N", 0.6667, 0.1667, 0.1321], ["N", 0.8333, 0.5, 0.1321], ["N", 0.0, 0.8333, 0.1321], ["N", 1.0, 0.3333, 0.1321], ["Ga", 0.1667, 0.6667, 0.1764], ["Ga", 0.3333, 1.0, 0.1764], ["Ga", 0.1667, 0.1667, 0.1764], ["Ga", 0.3333, 0.5, 0.1764], ["Ga", 0.5, 0.8333, 0.1764], ["Ga", 0.5, 0.3333, 0.1764], ["Ga", 0.6667, 0.6667, 0.1764], ["Ga", 0.8333, 1.0, 0.1764], ["Ga", 0.6667, 0.1667, 0.1764], ["Ga", 0.8333, 0.5, 0.1764], ["Ga", 0.0, 0.8333, 0.1764], ["Ga", 1.0, 0.3333, 0.1764], ["N", 0.0, 0.5, 0.1909], ["N", 0.1667, 0.8333, 0.1909], ["N", 0.0, 0.0, 0.1909], ["N", 0.1667, 0.3333, 0.1909], ["N", 0.3333, 0.6667, 0.1909], ["N", 0.3333, 0.1667, 0.1909], ["N", 0.5, 0.5, 0.1909], ["N", 0.6667, 0.8333, 0.1909], ["N", 0.5, 0.0, 0.1909], ["N", 0.6667, 0.3333, 0.1909], ["N", 0.8333, 0.6667, 0.1909], ["N", 0.8333, 0.1667, 0.1909], ["Ga", 0.0, 0.5, 0.2352], ["Ga", 0.1667, 0.8333, 0.2352], ["Ga", 0.0, 0.0, 0.2352], ["Ga", 0.1667, 0.3333, 0.2352], ["Ga", 0.3333, 0.6667, 0.2352], ["Ga", 0.3333, 0.1667, 0.2352], ["Ga", 0.5, 0.5, 0.2352], ["Ga", 0.6667, 0.8333, 0.2352], ["Ga", 0.5, 0.0, 0.2352], ["Ga", 0.6667, 0.3333, 0.2352], ["Ga", 0.8333, 0.6667, 0.2352], ["Ga", 0.8333, 0.1667, 0.2352], ["N", 0.1667, 0.6667, 0.2497], ["N", 0.3333, 1.0, 0.2497], ["N", 0.1667, 0.1667, 0.2497], ["N", 0.3333, 0.5, 0.2497], ["N", 0.5, 0.8333, 0.2497], ["N", 0.5, 0.3333, 0.2497], ["N", 0.6667, 0.6667, 0.2497], ["N", 0.8333, 1.0, 0.2497], ["N", 0.6667, 0.1667, 0.2497], ["N", 0.8333, 0.5, 0.2497], ["N", 0.0, 0.8333, 0.2497], ["N", 1.0, 0.3333, 0.2497], ["H", 0.3333, 1.0, 0.2727], ["H", 0.1667, 0.1667, 0.2727], ["H", 0.3333, 0.5, 0.2727], ["H", 0.5, 0.8333, 0.2727], ["H", 0.6667, 0.6667, 0.2727], ["H", 0.6667, 0.1667, 0.2727], ["H", 0.8333, 0.5, 0.2727], ["H", 0.0, 0.8333, 0.2727], ["H", 1.0, 0.3333, 0.2727], ["Be", 0.5918, 0.1239, 0.9453], ["Be", 0.5254, 0.8464, 0.9464], ["O", 0.7158, 0.7097, 0.722], ["O", 0.4953, 0.2553, 0.8518], ["O", 0.8417, 0.7656, 0.9578], ["N", 0.0907, 0.6864, 0.9154], ["N", 0.5012, 0.3161, 0.7271], ["Be", 0.4439, 0.6724, 0.8992], ["Be", 0.3979, 0.0737, 0.6842], ["Be", 0.3245, 0.5112, 0.7856], ["O", 0.8087, 0.0023, 0.7988], ["O", 0.6767, 0.6796, 0.9086], ["Be", 0.8382, 0.6883, 0.712], ["O", 0.8254, 0.2054, 0.8724], ["O", 0.2901, 0.6054, 0.7651], ["Be", 0.4807, 0.76, 0.689], ["Be", 0.4442, 0.4346, 0.745], ["O", 0.1968, 0.1855, 0.7218], ["O", 0.3524, 0.9645, 0.8194], ["Be", 0.0709, 0.6508, 0.8079], ["Be", 0.8756, 0.4915, 0.7444], ["Be", 0.2047, 0.3385, 0.7152], ["O", 0.2892, 0.6583, 0.9586], ["O", 0.0733, 0.5127, 0.8051], ["O", 0.6079, 0.7808, 0.9607], ["Be", 0.274, 0.5176, 0.9446], ["Be", 0.3213, 0.8985, 0.853], ["O", 0.3022, 0.5247, 0.8208], ["O", 0.6312, 0.3273, 0.6791], ["O", 0.6062, 0.5245, 0.9623], ["O", 0.4501, 0.6554, 0.864], ["Be", 0.5048, 0.8263, 0.7834], ["Be", 0.7505, 0.0997, 0.8017], ["Be", 0.938, 0.7744, 0.8207], ["N", 0.4979, 0.8178, 0.819], ["O", 0.6184, 0.819, 0.7624], ["O", 0.1954, 0.7312, 0.7249], ["O", 0.0873, 0.3629, 0.8548], ["Be", 0.7642, 0.1873, 0.7406], ["O", 0.7606, 0.202, 0.7758], ["Be", 0.2981, 0.8535, 0.7038], ["O", 0.8238, 0.0674, 0.738], ["Be", 0.2944, 0.9064, 0.7843], ["N", 0.7976, 0.1333, 0.6782], ["O", 0.9807, 0.3431, 0.9129], ["Be", 0.6769, 0.686, 0.9455], ["Be", 0.9689, 0.3499, 0.8759], ["O", 0.1592, 0.3745, 0.9585], ["O", 0.0467, 0.3143, 0.7139], ["O", 0.7187, 0.5359, 0.8626], ["Ti", 0.9269, 0.1276, 0.7025], ["O", 0.6033, 0.2667, 0.9568], ["O", 0.5251, 0.5076, 0.6765], ["Be", 0.8472, 0.5137, 0.8515], ["Be", 0.0781, 0.8182, 0.9329], ["O", 0.9823, 0.9261, 0.8257], ["O", 0.3253, 0.3785, 0.8702], ["Be", 0.5021, 0.4457, 0.7939], ["Be", 0.8309, 0.9132, 0.8251], ["O", 0.6373, 0.092, 0.9142], ["O", 0.7725, 0.4996, 0.9217], ["O", 0.5049, 0.0372, 0.671], ["Be", 0.7448, 0.5879, 0.7798], ["Be", 0.6767, 0.5406, 0.8988], ["O", 0.2447, 0.7103, 0.8511], ["O", 0.6005, 0.5565, 0.7668], ["N", 0.5059, 0.3721, 0.9104], ["O", 0.6506, 0.1136, 0.8242], ["Be", 0.1954, 0.1715, 0.685], ["Ti", 0.3368, 0.1555, 0.737], ["O", 0.9823, 0.6686, 0.8351], ["Be", 0.3976, 0.5038, 0.8468], ["O", 0.1337, 0.7599, 0.7816], ["O", 0.8099, 0.3485, 0.7246], ["Be", 0.455, 0.2437, 0.8853], ["Be", 0.5761, 0.416, 0.848], ["Be", 0.0713, 0.6903, 0.7478], ["O", 0.9492, 0.4973, 0.8755], ["Be", 0.4012, 0.2209, 0.9304], ["O", 0.7802, 0.369, 0.8337], ["O", 0.0279, 0.0659, 0.6764], ["O", 0.192, 0.8959, 0.8695], ["O", 0.356, 0.4666, 0.7215], ["Be", 0.0962, 0.0581, 0.84], ["Ti", 0.7085, 0.3167, 0.7958], ["O", 0.1609, 0.8194, 0.9616], ["O", 0.4699, 0.9622, 0.8662], ["O", 0.8601, 0.1908, 0.9565], ["O", 0.0237, 0.5184, 0.6823], ["Be", 0.6364, 0.6984, 0.7507], ["Ti", 0.8222, 0.1328, 0.9131], ["Be", 0.5776, 0.779, 0.8445], ["Be", 0.6747, 0.6906, 0.6877], ["O", 0.2383, 0.3354, 0.6746], ["O", 0.3611, 0.3983, 0.7769], ["Ti", 0.9353, 0.5014, 0.9201], ["Be", 0.1673, 0.2865, 0.8652], ["O", 0.8147, 0.6885, 0.6768], ["O", 0.6273, 0.7964, 0.6759], ["Ti", 0.1028, 0.7005, 0.8715], ["Be", 0.3664, 0.6866, 0.8362], ["Be", 0.1209, 0.6674, 0.6928], ["Be", 0.9177, 0.9167, 0.9408], ["O", 0.2017, 0.807, 0.6746], ["Be", 0.7449, 0.8174, 0.889], ["O", 0.3678, 0.535, 0.9182], ["Be", 0.9848, 0.4192, 0.7138], ["O", 0.0853, 0.1227, 0.8706], ["O", 0.5382, 0.3101, 0.7955], ["O", 0.9239, 0.6527, 0.7329], ["O", 0.4856, 0.8177, 0.9125], ["O", 0.3534, 0.0098, 0.7168], ["O", 0.9819, 0.4734, 0.9593], ["N", 0.846, 0.9753, 0.9097], ["O", 0.413, 0.8847, 0.7648], ["O", 0.3577, 0.6264, 0.6748], ["O", 0.7923, 0.6843, 0.8069], ["Be", 0.3972, 0.4279, 0.9019], ["Be", 0.1458, 0.0675, 0.9468], ["Be", 0.5182, 0.9646, 0.8324], ["Be", 0.1305, 0.537, 0.772], ["O", 0.3123, 0.1373, 0.6725], ["Be", 0.6504, 0.2875, 0.7139], ["Be", 0.1924, 0.7116, 0.9464], ["O", 0.0276, 0.5114, 0.7469], ["Be", 0.3279, 0.736, 0.7433], ["O", 0.2981, 0.1677, 0.9578], ["Be", 0.7354, 0.2207, 0.849], ["Be", 0.3716, 0.4927, 0.6867], ["Be", 0.6962, 0.652, 0.8374], ["Be", 0.5233, 0.9554, 0.8967], ["Be", 0.005, 0.339, 0.9489], ["Be", 0.1428, 0.4621, 0.8282], ["O", 0.4378, 0.8343, 0.7126], ["Ti", 0.3802, 0.1484, 0.8153], ["Be", 0.4782, 0.9723, 0.7335], ["O", 0.5198, 0.9791, 0.9614], ["O", 0.6151, 0.1149, 0.7234], ["O", 0.0139, 0.0411, 0.9631], ["Be", 0.6179, 0.4122, 0.9401], ["N", 0.7293, 0.8077, 0.8518], ["O", 0.7964, 0.48, 0.7757], ["O", 0.2341, 0.1569, 0.8239], ["Be", 0.6411, 0.0844, 0.6897], ["Be", 0.5405, 0.3867, 0.6925], ["O", 0.5323, 0.5079, 0.8284], ["Be", 0.762, 0.9578, 0.7649], ["O", 0.3208, 0.0688, 0.7738], ["Be", 0.0021, 0.019, 0.8962], ["Be", 0.213, 0.9967, 0.8962], ["N", 0.0794, 0.9537, 0.9182], ["O", 0.3592, 0.1127, 0.904]]}, "definitions": "The barrier for holes is the channel's valence edge less the insulator's, and that for electrons is the insulator's conduction edge less the channel's. By our own rule, the glass's valence edge passes over one filled level for every 20 anions, which in oxides usually puts it 0.2 to 0.7 eV under the highest, and with nitrogen can put it further. Its conduction edge passes over up to as many empty levels that are spread over fewer than ten atoms.", "run_times": ["r²SCAN and HSE06 on the channel's crystal (4 atoms): 11 s on 16 vCPUs (Intel Xeon).", "melt, quench and vibrations of the glass with PET-MAD, 6 runs (145 atoms): 2,854 to 3,184 s each on 4 vCPUs (AMD EPYC).", "r²SCAN relaxation of the glass in the DFT code, 6 runs (145 atoms): 162 to 1,066 s each on 16 vCPUs (Intel Xeon).", "levels of the glass in the DFT code, once with HSE06 and twice with dielectric-dependent PBE0, 6 runs (145 atoms): 240 to 420 s each on 16 vCPUs (Intel Xeon).", "melt and quench of the insulator on the channel with PET-MAD, 10 runs (320 atoms): 1,504 to 1,924 s each on 16 vCPUs (AMD EPYC).", "r²SCAN relaxation of the stack in the DFT code, 10 runs (410 atoms): 298 to 1,055 s each on 16 vCPUs (Intel Xeon)."]}